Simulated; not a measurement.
{"formula": "Ag3BiS3", "space_group": "R3c", "property": "refractive index and optical absorption", "method": {"name": "r²SCAN with spin–orbit coupling, by independent particles, with the shift that would give HSE06's gap without the coupling, and without excitons, local fields or phonons", "program": "dft", "known_error": "In our tests it missed 15 measured gaps of compounds of Tl, Pb or Bi by 0.4 eV on average, mostly too low, and eight refractive indices were 4% too high."}, "notes": ["Each transition is smeared by 0.1 eV, which limits how well an onset is placed.", "The remaining notes are on the crystal's structure and ground state.", "r²SCAN puts Cu's and Ag's filled d levels too high, so such a compound's gap is typically 0.6 to 1.1 eV too narrow, and can close.", "With spin–orbit coupling a gap in r²SCAN is usually too narrow, so it needn't be nearer the real one than the gap without."], "caution": "Some of these results are doubtful; see the notes after them.", "structure": {"cell": {"a": 11.275, "c": 8.705}, "sites": [["Ag", "18b", 0.0344, 0.3006, 0], ["Bi", "6a", 0, 0, 0.3194], ["S", "18b", 0.2132, 0.4414, 0.3288]], "relaxed_in": "r²SCAN", "starting_structure": "a guess, made by putting other elements into another crystal's structure, and relaxing or resizing it with learned potentials"}, "values": {"refractive_index_at_long_wavelengths": 2.91, "electronic_permittivity": 8.49, "refractive_index_at_589_nm": 3.5, "refractive_index_at_589_nm_by_polarisation": {"across c": 3.59, "along c": 3.31}, "birefringence_at_long_wavelengths": 0.123, "birefringence_at_589_nm": 0.284, "abbe_number": null, "onset_of_direct_absorption_at_1_per_μm_eV": 1.99, "onset_above_band_gap_eV": 0.72, "onset_of_direct_absorption_at_10_per_μm_eV": 2.42, "direct_absorption_at_589_nm_per_μm": 1.9, "efficiency_of_an_ideal_solar_cell_0.5_μm_thick_by_direct_absorption_percent": 14.1}, "ground_state": {"method": "r²SCAN", "program": "dft", "energy_above_hull_meV_per_atom": 16, "magnetic_order": "none"}, "notes_on_the_results": {"notes": ["Every transition is moved up by 0.53 eV, which without the coupling would make the least direct gap 2.19 eV, as in HSE06. The coupling narrows r²SCAN's least direct gap by 0.53 eV, to 1.13 eV, which the shift makes 1.66 eV. It narrows r²SCAN's band gap by 0.34 eV, and the same change turns the 1.61 eV in HSE06 into 1.27 eV.", "Direct absorption that is under 1 per μm, but can still matter in a thick piece, begins at the least direct gap of 1.66 eV. The absorption at 589 nm is rough: near that height above the edge, a sum on this k-mesh without the coupling is up to 50% off the converged absorption. The absorption that is given below without the coupling is the converged one.", "Some polarisation reaches 1 per μm at 1.97 eV, and at 2.08 eV all of them do, a spread of 0.11 eV. By axis, it is first reached at 1.97 eV across c and 2.08 eV along c.", "Up to 9 eV, the mean ε₂, smoothed by 0.1 eV, has peaks of 9.8 at 2.9 eV, 9.4 at 3.9 eV and 7.3 at 6.4 eV.", "Light of 589 nm lies above the direct gap, so the index there is the real part of a complex one, which we haven't tested and which can change fast with the wavelength. The mean index rises by 0.6404 from 656 to 486 nm, for an Abbe number of 3.9, which doesn't count, since the crystal absorbs at or near those wavelengths.", "Sunlight (AM1.5G) offers 36.6 mA/cm² above the band gap of 1.27 eV, of which a film 500 nm thick on a mirror, with no reflection at its front, absorbs 16.1 by direct transitions. With only the radiative loss of a perfect absorber with that gap, a film's efficiency would be 14.1%. With so indirect a gap a real film also absorbs with a phonon's help, as silicon does, and could be far more efficient.", "Without the coupling, by the same functional and shift, absorption would reach 1 per μm at 2.37 eV, which is 0.76 eV above its band gap of 1.61 eV; the spread between polarisations would be 0.28 eV; the index at 589 nm would be 3.25; a film's efficiency would be 10.1%.", "The remaining notes are on the crystal's structure and ground state.", "Another structure of this formula, one built by analogy with a form of Ag₃SbS₃, in space group P2_1/c, lies 11 meV per atom below the crystal."]}, "run_times": {"this_property": ["r²SCAN single point (14 atoms, 28 k-points): 10 s on 4 vCPUs (Intel Xeon).", "HSE06 single point with band energies (14 atoms, 54 k-points, bands at 4 k-points): 79 s on 16 vCPUs (AMD EPYC).", "r²SCAN+SOC single point with band energies (14 atoms, 28 k-points, with a search for the band edges over many further k-points): 23 s on 16 vCPUs (AMD EPYC).", "r²SCAN+SOC single point with independent-particle optics (14 atoms, 100 k-points, 2,700-point k-mesh for the optics, 300 bands): 14 min on 16 vCPUs (AMD EPYC).", "r²SCAN single point with independent-particle optics (14 atoms, 100 k-points, 2,700-point k-mesh for the optics, 150 bands): 2.4 min on 16 vCPUs (AMD EPYC).", "r²SCAN single point with independent-particle optics (14 atoms, 4×4×4 k-mesh, 150 bands, k·p interpolation between the k-points): 68 s on 4 vCPUs (AMD EPYC).", "Together these used 4.9 vCPU-hours."]}}